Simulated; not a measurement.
{"material": "amorphous Sn₇₁In₂₉ oxide", "nominal_atomic_percent": {"In": 10.16, "O": 64.97, "Sn": 24.87}, "how_its_cells_were_made": "The learned potential PET-MAD-S 1.6 cooled 6 melts of about 99 atoms (starting temperature 3400 to 4300 K) at 75 to 95 K/ps, with its pressure corrected to DFT's, to 45% of their starting temperature, and then to 300 K in a few ps. VASP, in r²SCAN+rVV10 without spin, then relaxed each glass's atoms and volume at 0 K. Springs kept the hot anions from pairing. So fast a quench leaves more disorder than a real glass has, and the composition may really crystallise or unmix.", "cell": "Number 1 of 6. One cell's values scatter about the glass's.", "atoms_in_the_cell": {"In": 10, "O": 65, "Sn": 25}, "structure": {"method": "A learned potential's quench, last relaxed in r²SCAN+rVV10 by our DFT code.", "cubic_cell_side_angstrom": 10.843, "positions_angstrom": {"In": [[2.92, 5.45, 9.52], [7.35, 2.53, 1.26], [2.31, 9.48, 3.67], [0.77, 2.25, 3.62], [6.49, 10.83, 3.05], [6.52, 5.54, 1.16], [5.13, 9.72, 5.78], [9.99, 10.72, 2.04], [7.03, 2.05, 6.14], [4.12, 3.09, 0.68]], "O": [[0.73, 2.02, 7.47], [4.03, 8.08, 4.35], [10.23, 1.74, 5.25], [0.82, 0.14, 3.21], [3.6, 5.14, 0.64], [8.77, 5.31, 8.27], [8.76, 0.07, 7.42], [8.34, 4.04, 5.72], [8.25, 4.34, 1.83], [0.46, 10.24, 5.99], [3.02, 9.99, 5.75], [10.74, 1.19, 9.88], [7.75, 0.82, 4.66], [6.34, 5.28, 7.56], [3.23, 1.38, 7.95], [4.21, 7.11, 9.49], [3.31, 5.26, 7.35], [0.47, 4.66, 7.58], [2.99, 3.21, 2.58], [2.03, 7.52, 7.35], [4.54, 10.01, 9.34], [10.24, 7.76, 8.35], [0.49, 3.93, 10.18], [8.57, 8.97, 1.39], [7.66, 6.55, 4.47], [5.57, 2.11, 2.37], [0.15, 4.05, 4.63], [5.0, 5.94, 5.48], [10.4, 2.29, 1.9], [2.56, 9.05, 10.64], [10.13, 7.07, 2.84], [1.53, 9.93, 8.32], [5.24, 2.98, 5.28], [2.42, 1.88, 4.95], [9.22, 8.82, 6.14], [8.01, 0.61, 1.56], [2.18, 7.35, 2.21], [5.98, 0.35, 7.04], [6.09, 3.73, 0.05], [7.37, 7.57, 7.18], [1.32, 7.81, 4.81], [9.86, 6.01, 0.17], [9.27, 10.03, 9.81], [5.07, 0.42, 4.44], [6.76, 7.29, 2.16], [3.42, 10.81, 2.43], [4.99, 5.48, 2.77], [8.53, 2.65, 7.73], [1.32, 6.69, 10.0], [3.18, 3.42, 9.58], [7.07, 0.74, 9.74], [2.15, 0.85, 10.7], [8.62, 3.02, 10.32], [7.02, 8.72, 9.37], [5.83, 2.91, 8.07], [4.74, 1.35, 10.67], [6.84, 5.98, 9.99], [5.71, 9.89, 1.2], [6.59, 8.95, 4.19], [4.62, 8.16, 7.18], [2.43, 5.51, 4.45], [9.35, 9.7, 3.73], [10.17, 6.43, 5.82], [0.8, 5.12, 2.1], [0.25, 9.19, 0.93]], "Sn": [[0.52, 7.15, 1.09], [10.11, 4.05, 0.97], [2.97, 5.42, 2.48], [9.41, 10.77, 5.43], [5.11, 1.02, 8.71], [0.29, 8.25, 6.52], [8.23, 5.94, 6.31], [3.21, 6.87, 5.84], [8.92, 1.23, 9.09], [1.56, 2.33, 9.31], [5.98, 7.15, 8.56], [8.38, 8.05, 3.18], [7.29, 4.14, 9.12], [0.82, 10.21, 10.17], [7.39, 9.91, 0.12], [10.57, 5.76, 9.06], [5.71, 7.01, 3.89], [8.6, 8.97, 8.1], [10.22, 3.38, 6.44], [4.09, 1.97, 3.79], [1.97, 0.64, 6.56], [3.16, 8.69, 8.69], [0.4, 5.96, 4.15], [4.84, 4.26, 6.69], [3.85, 10.5, 0.5]]}}, "density": {"method": "The volume that VASP's r²SCAN+rVV10 gave after the learned potential's quench.", "known_error": "It was 4% from the measured density (root mean square) in 45 oxide glasses and dense films.", "g_per_cm3": 6.72}, "thermal_conductivity": {"method": "Calculated by the harmonic theory of Allen and Feldman, in r²SCAN+rVV10 without spin, by our plane-wave PAW DFT code. That relaxed the cell's atoms again at its volume, to 0.003 eV/Å, and found its force constants by perturbation theory, at 500 eV and Γ. They were interpolated to 4×4×4 wavevectors, with the long-ranged forces of the Born charges. A mode's diffusivity sums its couplings to the others by the heat flux, and we gave that sum's delta function a Gaussian's standard deviation of 1.1 meV, which is four spacings of the lower half of the modes. The modes have Bose–Einstein statistics, and the structure is frozen at every temperature. Anharmonicity, the long free paths of sound waves, any electrons' heat and a film's interfaces are left out.", "known_error": "It usually reads low, and it failed its check on films. For about 55 bulk oxide glasses at room temperature, it gave a median 0.8 of the measured value, and 0.65 to 1.1 for eight in ten. About a quarter of those were measured as diffusivities, which we multiplied by our own heat capacities. For 19 oxide and nitride films the median was 0.8 too, but that range was 0.5 to 1.6, and it predicted the changes between one laboratory's films no better than assuming none. In–Zn and In–Ga–Zn oxides read 0.45 to 0.75, and no oxide of Hf or Zr could be checked. Other temperatures are nearly unchecked, and the cold values can be much lower still, as Si₃N₄'s was at 100 K.", "at_300_k_w_per_m_k": 0.843, "along_x_y_and_z_at_300_k_w_per_m_k": [0.855, 0.813, 0.86], "by_temperature_w_per_m_k": {"100 K": 0.445, "150 K": 0.599, "200 K": 0.71, "250 K": 0.788, "300 K": 0.843, "400 K": 0.91, "500 K": 0.947, "600 K": 0.969}}, "dielectric_response": {"method": "Perturbation theory in r²SCAN+rVV10 by our DFT code, on a shifted 2×2×2 mesh, with the ions' part from the harmonic modes at Γ. One soft mode can dominate that part in a cell.", "known_error": "These weren't themselves checked against measurements. In 356 oxide cells both constants were a median 2% above those of a method in VASP, whose static constant erred by about 25% against measured oxides. That one was 1.6 to 1.8 times too high for five of nine films with much La or Zr, and only 0.4 to 0.6 of the four highest measured constants, those of Nb₂O₅, SrTa₂O₆, LaLuO₃ and a bismuth borate.", "electronic_dielectric_constant": 4.45, "static_dielectric_constant": 17.2, "mean_born_charges_e": {"In": 3.39, "O": -2.1, "Sn": 4.12}}, "run_times": ["r²SCAN+rVV10 relaxation, perturbation theory with a field and Allen–Feldman sums in our DFT code (100 atoms): 706 s on 16 vCPUs (AMD EPYC)."]}